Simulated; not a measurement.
{"formula": "NdMgPt", "space_group": "P-62m", "property": "surface energy and work function", "of": {"face": "(1 0 -1 0)", "termination": "Nd, with Pt at 0.52 Å beneath it as cut"}, "method": {"name": "r²SCAN on a slab", "program": "our DFT code", "known_error": "In our r²SCAN tests, work functions were 0.2 eV too low on average and up to 0.7 (37 faces of 16 crystals), and five elements' mean surface energies within 21% of measurement; compounds' are untested."}, "notes": ["The surface stress is rough: in our test on one face of a metal, it went from 0.8 to 1.9 N/m with the mesh and the thickness.", "The cut breaks 12.9 Nd–Mg (3.34 Å), 12.9 Nd–Pt (3.07 Å) and 6.4 Mg–Pt (2.94 Å) bonds per nm², for the two new faces together.", "The slab is bare and stoichiometric. A learned potential (PET-OMat) chose its cut and starting positions, from which r²SCAN relaxed it. A reconstruction may have been missed, and no other thickness was tried.", "The values leave out spin–orbit coupling.", "The remaining notes are on the crystal's structure and ground state.", "Nd is calculated as trivalent, with its 4f electrons held in the core, so their moment and levels are left out. Its PAW file is pslibrary's, regenerated with an added f projector that was set by agreement with VASP.", "The ground state's values with spin–orbit coupling are our DFT code's without it, plus the changes that VASP finds in r²SCAN, since our DFT code can't add it with our PAW files that hold 4f electrons in the core."], "structure": {"cell": {"a": 7.552, "c": 4.114}, "sites": [["Nd", "3f", 0.413, 0, 0], ["Mg", "3g", 0.7612, 0, 0.5], ["Pt", "1a", 0, 0, 0], ["Pt", "2d", "1/3", "2/3", 0.5]], "relaxed_in": "r²SCAN", "starting_structure": "a measured one from the Crystallography Open Database", "slab": {"atoms": 18, "thickness_A": 13.1, "surface_cell": {"a": 4.11, "b": 7.55, "gamma": 90.0}}}, "values": {"surface_energy_J_per_m2": 1.15, "work_function_eV": 2.87, "tensile_surface_stress_averaged_over_directions_N_per_m": 0.3, "outer_atoms_move_out_from_slab_middle_A": {"Nd": -0.14}}, "ground_state": {"method": "r²SCAN", "program": "our DFT code", "energy_above_hull_meV_per_atom": 0, "magnetic_order_without_4f_moments": "none"}, "run_times": {"this_property": ["The learned potential PET-OMat, first guess at the structure, which DFT may not use (9 atoms): 13 s on 4 vCPUs (Intel Xeon).", "The learned potential PET-OMat, screening and relaxations of candidate slabs, 3 runs (at most 112 atoms): from 19 s (1 face) to 3.7 min (10 faces) on 16 vCPUs (AMD EPYC), summing to 4.6 min.", "Our DFT code, r²SCAN relaxation in a fixed cell, 4 runs (cell with vacuum): from 22 s (27 atoms, 25 k-points, 4 steps) to 3.6 min (54 atoms, 18 k-points, 6 steps) on 16 vCPUs (AMD EPYC), summing to 5.2 min.", "Our DFT code, r²SCAN single point, 5 runs: from 32 s (27 atoms, 64 k-points, cell with vacuum) to 3.6 min (54 atoms, 42 k-points, cell with vacuum) on 16 vCPUs (AMD EPYC), summing to 7.1 min.", "Our DFT code, r²SCAN single point, 3 runs (9 atoms): from 34 s (1,024 k-points) to 1.9 min (1,260 k-points) on 4 vCPUs (AMD EPYC), summing to 4.2 min.", "Together these used 4.8 vCPU-hours.", "These runs were for 4 cuts of its faces together."]}}